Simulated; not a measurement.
{"formula": "CsSn2Br5", "space_group": "I4/mcm", "property": "effective masses", "method": {"name": "r²SCAN+rVV10 without spin–orbit coupling or phonons, as the bare bands' conductivity masses, averaged over each edge's carriers at 300 K", "program": "The DFT code and BoltzTraP2 26.3.1", "known_error": "In our tests against HSE06 with spin–orbit coupling, r²SCAN's mean masses were 8% off for the electrons of 12 semiconductors and 13% off for the holes of nine, which were mostly too light."}, "notes": ["A carrier's mass is the harmonic mean over directions.", "The distance to the next band is the least at one k-point, among the states within 0.1 eV of the edge.", "Spin–orbit coupling on its heavy atoms can change the masses markedly.", "Values are capped at 50 mₑ. A heavier mass is only rough, and the interpolation's noise can make it far too light.", "Coordinates of k are in the reciprocal axes of the conventional cell.", "The remaining notes are on the crystal's structure and ground state.", "The gap of a halide in r²SCAN+rVV10 is typically 25 to 35% too narrow, by our tests."], "structure": {"cell": {"a": 8.443, "c": 15.165}, "sites": [["Cs", "4a", 0, 0, 0.25], ["Sn", "8h", 0.1818, 0.6818, 0], ["Br", "4c", 0, 0, 0], ["Br", "16l", 0.1582, 0.6582, 0.3698]], "relaxed_in": "r²SCAN+rVV10", "starting_structure": "a measured one from the Crystallography Open Database"}, "values": {"electron_mass_mₑ": 0.43, "electron_masses_by_direction_mₑ": {"in the ab plane": 0.29, "along c": "over 50"}, "electron_density_of_states_mass_mₑ": 1.1, "effective_density_of_conduction_states_at_300_K_per_cm3": 3e+19, "conduction_bottom_at": "zone-boundary point k = (0, 0, 1)", "distance_to_the_next_conduction_band_eV": 0.45, "hole_mass_mₑ": 2.8, "hole_masses_by_direction_mₑ": {"in the ab plane": 2.4, "along c": 4.3}, "hole_density_of_states_mass_mₑ": 6.1, "effective_density_of_valence_states_at_300_K_per_cm3": 3.7e+20, "valence_top_at": "near k = (0.3, 0.3, 1)", "distance_to_the_next_valence_band_eV": 0.0}, "ground_state": {"method": "r²SCAN+rVV10", "program": "dft", "energy_above_hull_meV_per_atom": 0, "magnetic_order": "none"}, "notes_on_the_results": {"notes": ["Electrons, whose edge lies at the zone-boundary point k = (0, 0, 1): 0.29 mₑ in the ab plane and 130 along c, with a harmonic mean of 0.43. Their density-of-states mass, with all bands and valleys, is 1.13 mₑ. At the edge's own wavevector, the next band lies 0.48 eV higher. Among the states within 0.1 eV of the edge, that vertical distance falls to about 0.45 eV."]}, "run_times": {"this_property": ["r²SCAN+rVV10 single point with band energies, 6 runs (16 atoms, 16 k-points): from 8 s (bands at 18 k-points) to 36 s (bands at 320 k-points) on 16 vCPUs (AMD EPYC), summing to 2.4 min.", "r²SCAN+rVV10 single point with band energies (16 atoms, 16 k-points, bands at 1 k-point): 9 s on 4 vCPUs (AMD EPYC).", "BoltzTraP2, band interpolation and Boltzmann transport (16 atoms, 6 bands, 589 irreducible k-points): 13 s on 4 vCPUs (AMD EPYC).", "Together these used 39 vCPU-minutes."]}}